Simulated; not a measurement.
{"material": "amorphous SiO₂/largely crystalline HfO₂ with an oxide layer of W", "family": "dipole layers between amorphous silica and largely crystalline hafnia", "design": {"dopant": "W", "codopant": null, "share": 50}, "added_cations_1e14_per_cm2": {"W": 7.26}, "method": "Learned potentials made this structure. NEP89 quenched the two films, and PET-MAD relaxed them, and then, with every mass set to 25 u, melted the middle of the stack at 5000 K, held it at 3200 K for 4.5 ps, cooled it to 1400 K in 9 ps and then to 100 K, and relaxed it. r²SCAN at 500 eV (PAW, Γ point, dipole correction) then relaxed it for up to 12 steps, towards 0.12 eV/Å. Atoms tagged 0 stayed where the potentials put them, and those tagged 2 moved as one body. The undoped stacks' and crystalline oxides' values were calculated beforehand in the DFT code, with the same PAW files. A threshold shift is the vacuum step of a blank, which is the same stack with a layer of HfO₂, less this stack's.", "check_against_measurements": "This method missed its check: for six elements, differences between mean shifts were 0.32 V off, where 0.25 was allowed and predicting no change gives 0.44. That supports a large change's direction, and not its size. The other quantities are unchecked. No measured shift was compared for W.", "limits": "There is no silicon channel, gate metal or fixed charge, and the layer was put at the interface by hand. The potentials have no explicit long-range electrostatics. PET-MAD's energies favour large dipoles more than r²SCAN's do, so it probably exaggerates differences between layers. The slab's free faces can set its gap. The melt's height is fixed by an assumed volume for each oxide, which the added thickness mostly repeats.", "note": "This is one small glass. Its step scatters from glass to glass by 0.6 to 1.2 V, depending on the layer, so only the mean of many is a prediction. A state's shares are as the DFT code divides it among the atoms, and another division would give other shares.", "zero_of_the_shifts": "The blank only adds HfO₂ to HfO₂, which should shift nothing, yet its vacuum step lies 0.26 ± 0.05 V from that of the stack with no layer, for an unknown cause. So the zero of these shifts is unsure by about that much, and those from the blank were mostly more negative than the measured ones. This layer's mean shift is negative from the blank and positive from the stack with no layer, so the calculation doesn't show which way it moves a threshold.", "threshold_shift_of_all_cells_V": {"mean": -0.239, "standard_error": 0.08, "cells": 127, "mean_from_the_stack_with_no_layer": 0.022}, "r2SCAN": {"vacuum_step_hafnia_less_silica_eV": -2.756, "slab_gap_eV": 2.107, "highest_filled_state_shares": {"Si": 0.01, "O": 0.97, "Hf": 0.0, "W": 0.02}, "lowest_empty_state_shares": {"Si": 0.0, "O": 0.39, "Hf": 0.02, "W": 0.59}, "threshold_shift_V": 0.451, "largest_force_left_eV_per_angstrom": 0.205, "dopants": {"W": {"effective_coordination_number": 4.0, "oxygen_bond_angstrom": 1.802, "share_of_its_oxygens_on_Si": 0.2, "share_of_its_oxygens_on_Hf": 0.37}}, "Si_O_Si_bridges": 45, "oxygens_on_one_Si": 6, "O_O_bonds": 0}, "structure_from_the_learned_potentials": {"cell_angstrom": [10.5, 10.5, 31.0], "elements": "Si O Si Si Si O O Si O O Si O O O O O Si O Si O O O O Si O Si Si O O O O Si O O O Si Si Si O O O Si Si Si Si O Si O O O O O O Si O O Si O O O O O O O O O Si O O Si O O Hf Hf O O O O Hf O Hf O O O O O O O Hf O O O O Hf Hf O O O Hf Hf O O Hf Hf O O O Hf O O O O O O O Hf Hf O Hf O O O O O O O O Hf O Hf O Hf Hf O O Hf O Hf O Hf O Hf Hf O O O O O O W W O O O O O O O O W O O O W O W O O W O O W W O O O", "tags": "00010100000110000111010101100011010000111011011010101100001101001110101121222121112211121121222212212221221122112221221111221112121121122122111111111111111111111111111111111111", "positions_angstrom": [[4.517, 4.554, 6.36], [3.075, 4.313, 7.054], [4.161, 9.939, 6.377], [4.316, 7.65, 12.853], [8.043, 7.101, 6.443], [4.175, 0.54, 10.424], [4.951, 3.144, 5.704], [3.866, 0.668, 8.858], [1.1, 3.578, 8.72], [8.564, 9.489, 8.809], [5.426, 1.963, 6.721], [0.291, 10.157, 13.387], [7.766, 2.681, 12.096], [9.339, 2.092, 8.448], [1.422, 2.11, 6.613], [8.844, 5.83, 5.846], [1.598, 0.598, 7.194], [4.056, 8.975, 11.991], [9.366, 5.932, 14.096], [7.353, 0.312, 10.952], [9.036, 8.365, 6.505], [3.006, 7.372, 13.807], [6.899, 2.22, 7.286], [7.23, 7.314, 12.489], [2.257, 0.732, 8.672], [5.553, 5.476, 11.188], [8.278, 9.54, 10.45], [7.51, 6.721, 7.941], [4.508, 1.939, 8.075], [8.569, 0.456, 6.552], [0.418, 5.788, 18.42], [7.175, 1.176, 12.369], [5.689, 4.797, 7.467], [0.892, 7.823, 12.284], [2.621, 10.382, 6.158], [6.006, 6.187, 8.239], [9.541, 4.578, 6.562], [8.461, 1.982, 7.067], [4.337, 6.297, 11.939], [5.793, 6.182, 9.787], [9.769, 9.595, 11.059], [9.264, 9.726, 7.342], [1.568, 6.732, 13.286], [9.718, 0.787, 13.803], [1.624, 3.633, 7.167], [9.785, 3.549, 10.689], [9.261, 3.301, 12.217], [5.227, 0.574, 5.906], [6.899, 5.776, 12.022], [0.638, 4.596, 6.303], [0.492, 0.868, 19.412], [5.017, 7.252, 7.519], [5.781, 1.347, 13.157], [3.319, 10.35, 11.608], [9.304, 4.631, 8.196], [4.519, 5.859, 5.369], [5.155, 7.275, 5.892], [0.322, 10.137, 7.386], [5.887, 7.807, 13.315], [2.212, 2.857, 11.103], [6.736, 7.377, 5.508], [1.804, 10.018, 11.189], [4.384, 8.617, 5.471], [4.37, 9.854, 8.017], [8.213, 0.399, 13.375], [7.571, 8.231, 11.177], [0.559, 9.375, 11.98], [8.979, 3.137, 6.045], [9.652, 0.753, 15.464], [10.008, 3.449, 9.081], [0.397, 6.382, 14.382], [6.118, 1.281, 17.633], [3.758, 2.945, 24.11], [2.018, 6.343, 21.547], [9.002, 1.534, 23.625], [3.76, 1.573, 25.585], [2.011, 4.063, 23.808], [5.765, 10.331, 20.223], [0.26, 2.949, 24.106], [7.24, 2.475, 21.888], [5.415, 1.386, 21.481], [2.002, 4.693, 20.206], [5.507, 1.535, 23.624], [3.756, 6.833, 25.556], [8.762, 5.267, 19.833], [0.27, 7.926, 21.85], [8.514, 10.381, 20.537], [2.014, 9.32, 23.796], [5.563, 6.567, 21.516], [8.948, 2.799, 19.92], [7.259, 4.394, 25.629], [3.857, 2.708, 21.969], [3.755, 4.391, 25.631], [0.262, 8.203, 24.077], [5.507, 5.541, 25.194], [9.007, 4.06, 23.814], [8.965, 7.956, 19.95], [3.765, 9.629, 25.615], [9.012, 0.279, 25.202], [10.414, 9.373, 20.42], [5.507, 4.061, 23.819], [0.261, 4.393, 25.623], [7.262, 8.2, 24.081], [3.854, 3.971, 20.324], [0.258, 6.833, 25.548], [5.504, 6.788, 23.602], [1.244, 0.353, 17.001], [8.892, 6.616, 21.471], [5.516, 9.318, 23.8], [2.011, 6.793, 23.598], [3.598, 9.533, 18.316], [5.532, 5.144, 20.031], [7.256, 1.575, 25.586], [0.263, 9.631, 25.615], [0.261, 1.574, 25.576], [9.148, 1.528, 21.488], [3.763, 8.201, 24.078], [7.256, 6.833, 25.557], [7.218, 3.993, 20.29], [3.763, 7.88, 21.948], [2.683, 2.039, 19.881], [7.265, 5.293, 21.846], [9.003, 6.79, 23.599], [7.266, 9.63, 25.62], [3.789, 5.396, 21.82], [3.834, 0.161, 21.816], [0.14, 0.183, 21.98], [2.01, 5.541, 25.187], [6.804, 4.073, 17.802], [7.256, 2.947, 24.112], [0.376, 2.71, 21.728], [7.236, 8.986, 19.464], [9.008, 5.541, 25.189], [2.354, 7.068, 16.764], [7.235, 7.893, 21.941], [5.514, 0.279, 25.204], [2.015, 1.537, 23.623], [0.01, 4.201, 19.954], [9.011, 9.318, 23.797], [2.014, 0.279, 25.201], [6.215, 9.198, 17.648], [1.96, 1.048, 21.569], [3.938, 9.164, 20.376], [5.546, 7.846, 19.937], [0.898, 3.121, 18.065], [2.512, 7.286, 19.709], [3.223, 0.805, 12.904], [7.542, 6.972, 17.915], [1.826, 5.317, 12.565], [4.073, 1.969, 14.053], [7.29, 5.66, 16.816], [10.105, 2.208, 13.115], [5.54, 2.639, 19.84], [2.82, 1.929, 15.24], [8.499, 7.17, 13.489], [8.672, 9.971, 17.911], [9.301, 4.668, 13.094], [9.956, 8.525, 15.874], [8.662, 5.533, 15.565], [2.951, 4.379, 11.348], [5.144, 2.962, 15.726], [3.965, 4.032, 18.157], [4.875, 4.038, 11.047], [1.724, 1.604, 18.291], [3.7, 1.553, 17.648], [4.887, 10.336, 17.29], [4.592, 10.301, 15.591], [2.652, 5.285, 9.933], [1.459, 7.202, 18.198], [1.972, 9.732, 20.544], [0.483, 8.769, 18.317], [5.187, 2.914, 17.477], [10.019, 9.966, 16.764], [3.792, 3.507, 13.317], [5.888, 6.052, 15.952], [0.122, 5.439, 21.588]]}, "structure_after_r2SCAN": {"cell_angstrom": [10.5, 10.5, 31.0], "elements": "Si O Si Si Si O O Si O O Si O O O O O Si O Si O O O O Si O Si Si O O O O Si O O O Si Si Si O O O Si Si Si Si O Si O O O O O O Si O O Si O O O O O O O O O Si O O Si O O Hf Hf O O O O Hf O Hf O O O O O O O Hf O O O O Hf Hf O O O Hf Hf O O Hf Hf O O O Hf O O O O O O O Hf Hf O Hf O O O O O O O O Hf O Hf O Hf Hf O O Hf O Hf O Hf O Hf Hf O O O O O O W W O O O O O O O O W O O O W O W O O W O O W W O O O", "tags": "00010100000110000111010101100011010000111011011010101100001101001110101121222121112211121121222212212221221122112221221111221112121121122122111111111111111111111111111111111111", "positions_angstrom": [[4.517, 4.554, 6.36], [3.075, 4.313, 7.054], [4.161, 9.939, 6.377], [4.667, 7.609, 12.792], [8.043, 7.101, 6.443], [4.33, 0.566, 10.397], [4.951, 3.144, 5.704], [3.866, 0.668, 8.858], [1.1, 3.578, 8.72], [8.564, 9.489, 8.809], [5.426, 1.963, 6.721], [0.552, 10.019, 13.235], [8.029, 2.626, 12.249], [9.339, 2.092, 8.448], [1.422, 2.11, 6.613], [8.844, 5.83, 5.846], [1.598, 0.598, 7.194], [4.47, 8.95, 11.924], [9.792, 5.882, 13.985], [7.686, 0.257, 11.06], [9.036, 8.365, 6.505], [3.29, 7.39, 13.655], [6.899, 2.22, 7.286], [7.564, 7.231, 12.471], [2.257, 0.732, 8.672], [5.876, 5.399, 11.186], [8.516, 9.481, 10.44], [7.51, 6.721, 7.941], [4.508, 1.939, 8.075], [8.569, 0.456, 6.552], [1.537, 5.502, 18.12], [7.523, 1.095, 12.455], [5.689, 4.797, 7.467], [1.139, 7.689, 12.1], [2.621, 10.382, 6.158], [6.006, 6.187, 8.239], [9.541, 4.578, 6.562], [8.461, 1.982, 7.067], [4.674, 6.203, 11.964], [5.931, 6.149, 9.802], [10.07, 9.501, 10.881], [9.264, 9.726, 7.342], [1.917, 6.672, 13.103], [10.102, 0.695, 13.776], [1.624, 3.633, 7.167], [9.897, 3.499, 10.685], [9.537, 3.217, 12.229], [5.227, 0.574, 5.906], [7.253, 5.702, 11.963], [0.638, 4.596, 6.303], [1.62, 0.574, 19.004], [5.017, 7.252, 7.519], [6.062, 1.209, 13.129], [3.618, 10.281, 11.607], [9.304, 4.631, 8.196], [4.519, 5.859, 5.369], [5.155, 7.275, 5.892], [0.322, 10.137, 7.386], [6.226, 7.708, 13.302], [2.553, 2.739, 11.029], [6.736, 7.377, 5.508], [2.133, 9.892, 11.159], [4.384, 8.617, 5.471], [4.37, 9.854, 8.017], [8.534, 0.38, 13.531], [7.862, 8.173, 11.185], [0.83, 9.252, 11.833], [8.979, 3.137, 6.045], [10.349, 0.65, 15.41], [10.008, 3.449, 9.081], [0.822, 6.29, 14.243], [7.214, 0.999, 17.136], [4.921, 2.634, 23.789], [3.155, 6.037, 21.228], [10.165, 1.223, 23.304], [4.924, 1.262, 25.264], [3.174, 3.752, 23.487], [6.902, 10.03, 19.905], [1.423, 2.637, 23.784], [8.394, 2.173, 21.584], [6.568, 1.071, 21.166], [3.138, 4.397, 19.898], [6.67, 1.223, 23.303], [4.919, 6.522, 25.234], [9.887, 4.946, 19.516], [1.453, 7.623, 21.544], [9.645, 10.052, 20.345], [3.176, 9.008, 23.475], [6.683, 6.246, 21.192], [10.093, 2.489, 19.606], [8.422, 4.082, 25.308], [4.985, 2.383, 21.643], [4.918, 4.08, 25.309], [1.425, 7.892, 23.755], [6.67, 5.23, 24.873], [10.17, 3.749, 23.492], [10.153, 7.649, 19.678], [4.928, 9.318, 25.293], [10.175, -0.033, 24.881], [11.569, 9.082, 20.11], [6.67, 3.75, 23.497], [1.424, 4.082, 25.302], [8.425, 7.888, 23.76], [4.978, 3.65, 20.005], [1.421, 6.522, 25.227], [6.667, 6.477, 23.281], [2.24, 0.035, 16.636], [10.044, 6.291, 21.148], [6.679, 9.006, 23.478], [3.174, 6.482, 23.277], [4.718, 9.194, 18.048], [6.674, 4.834, 19.693], [8.419, 1.264, 25.265], [1.426, 9.319, 25.293], [1.424, 1.263, 25.254], [10.307, 1.226, 21.177], [4.926, 7.889, 23.757], [8.419, 6.522, 25.236], [8.358, 3.664, 19.994], [4.885, 7.566, 21.647], [3.753, 1.759, 19.517], [8.399, 4.984, 21.532], [10.166, 6.478, 23.278], [8.428, 9.319, 25.299], [4.935, 5.079, 21.497], [4.979, -0.135, 21.506], [1.313, -0.094, 21.652], [3.173, 5.23, 24.866], [7.814, 3.747, 17.499], [8.419, 2.636, 23.79], [1.538, 2.416, 21.419], [8.369, 8.651, 19.237], [10.172, 5.23, 24.868], [3.436, 6.779, 16.429], [8.374, 7.597, 21.591], [6.677, -0.032, 24.882], [3.178, 1.225, 23.302], [1.155, 3.902, 19.609], [10.174, 9.007, 23.476], [3.177, -0.032, 24.879], [7.355, 8.886, 17.361], [3.12, 0.773, 21.236], [5.058, 8.866, 20.083], [6.619, 7.544, 19.659], [2.0, 2.852, 17.744], [3.641, 6.984, 19.398], [3.506, 0.676, 12.978], [8.508, 6.74, 17.976], [2.182, 5.256, 12.391], [4.469, 1.883, 13.997], [8.016, 5.528, 16.837], [10.444, 2.108, 13.043], [6.673, 2.314, 19.552], [3.52, 1.825, 15.468], [8.856, 7.095, 13.447], [9.743, 9.689, 17.819], [9.661, 4.594, 13.051], [10.827, 8.424, 15.583], [9.227, 5.454, 15.478], [3.316, 4.252, 11.253], [5.948, 2.742, 15.391], [5.029, 3.677, 17.872], [5.252, 3.929, 11.092], [2.844, 1.332, 17.871], [4.859, 1.186, 17.417], [5.995, 9.972, 16.998], [5.535, 9.804, 15.359], [3.095, 5.097, 9.791], [2.581, 6.915, 17.887], [3.108, 9.458, 20.222], [1.577, 8.452, 17.994], [6.237, 2.592, 17.114], [10.978, 9.798, 16.551], [4.033, 3.404, 13.325], [6.527, 5.989, 16.18], [1.261, 5.132, 21.262]]}, "run_times": ["melt and quench of 2 cells with the learned potential PET-MAD, 64 runs (176 atoms): 2,266 to 5,828 s each on 4 vCPUs (AMD EPYC, Intel Xeon).", "r²SCAN relaxation, 126 runs (176 atoms): 113 to 816 s each on 16 vCPUs (AMD EPYC, Intel Xeon).", "HSE06 single point, 4 runs (176 atoms): 574 to 992 s each on 16 vCPUs (AMD EPYC, Intel Xeon).", "r²SCAN relaxation (176 atoms): 554 s on 16 vCPUs (AMD EPYC)."]}